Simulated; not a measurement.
{"formula": "Tb4FeGa12", "space_group": "Im-3m", "property": "surface energy and work function", "of": {"face": "(1 1 1)", "terminations": ["3 Ga, with Tb4Ga6 at 0.20 Å beneath it as cut", "Fe, with 3 Ga at 1.04 Å beneath it as cut"]}, "method": {"name": "r²SCAN on a slab", "program": "our DFT code", "known_error": "In our r²SCAN tests on four faces of Fe and Ni, work functions were 0.25 to 1.0 eV too low, and Fe's mean surface energy matched measurement; other magnets' are untested."}, "notes": ["The slab was started in the crystal's magnetic order, and no other was tried at the face.", "The surface stress is rough: in our test on one face of a metal, it went from 0.8 to 1.9 N/m with the mesh and the thickness.", "The moments are sizes, for each element's outermost atoms, however deep those lie. Each is within a sphere whose radius is about 0.4 of its atom's shortest bond, so a change in that bond at the face changes the value by that alone.", "The cut breaks 18.9 Tb–Ga (3.02 to 3.04 Å), 14.2 Ga–Ga (2.79 to 3.02 Å) and 2.4 Fe–Ga (2.48 Å) bonds per nm², for the two new faces together.", "The slab's two sides differ, so its energy and stress are their means, and any pair of numbers is in the order of the terminations.", "The slab is bare and stoichiometric. A learned potential (PET-OMat) chose its cut and starting positions, from which r²SCAN relaxed it, with its middle held. A reconstruction may have been missed, and no other thickness was tried.", "The remaining notes are on the crystal's structure and ground state.", "Tb is calculated as trivalent, with its 4f electrons held in the core, so their moment and levels are left out. Its PAW file is pslibrary's, regenerated with an added f projector that was set by agreement with VASP.", "r²SCAN puts the magnetic metals Cr, Fe and Co too low in energy beside many of their compounds, so one that has been made can seem unstable, most of all where that element is among its competing phases.", "r²SCAN can give a metal moments that are too large, or that the real one lacks, and can choose the wrong order."], "values": {"mean_surface_energy_J_per_m2": 1.17, "work_function_eV": [4.14, 4.09], "mean_tensile_surface_stress_averaged_over_directions_N_per_m": 1.8, "outer_atoms_move_out_from_slab_middle_A": [{"Ga": 0.09}, {"Fe": -0.4}], "moment_within_spheres_of_topmost_atoms_μB": [{"Fe": 2.58}, {"Fe": 2.78}], "their_moment_within_spheres_in_the_crystal_μB": [{"Fe": 2.39}, {"Fe": 2.39}]}, "structure": {"cell": {"a": 8.552}, "sites": [["Tb", "8c", 0.25, 0.25, 0.25], ["Fe", "2a", 0, 0, 0], ["Ga", "12d", 0.25, 0, 0.5], ["Ga", "12e", 0.2897, 0, 0]], "relaxed_in": "r²SCAN", "starting_structure": "a measured one from the Crystallography Open Database", "slab": {"atoms": 85, "thickness_A": 12.3, "surface_cell": {"a": 12.09, "b": 12.09, "gamma": 60.0}}}, "ground_state": {"method": "r²SCAN", "program": "our DFT code", "energy_above_hull_meV_per_atom": 9, "magnetic_order_without_4f_moments": "ferromagnetic"}, "run_times": {"this_property": ["The learned potential PET-OMat, first guess at the structure, which DFT may not use (17 atoms): 8 s on 4 vCPUs (AMD EPYC).", "The learned potential PET-OMat, screening and relaxations of candidate slabs, 4 runs: from 43 s (at most 96 atoms, 1 face) to 87 s (at most 96 atoms, 6 faces) on 16 vCPUs, summing to 4.7 min.", "Our DFT code, r²SCAN relaxation in a fixed cell, 5 runs (spin-polarised, cell with vacuum): from 1.8 min (34 atoms, 25 k-points, 6 steps) to 4.6 min (68 atoms, 15 k-points, 7 steps) on 16 vCPUs, summing to 17 min.", "Our DFT code, r²SCAN single point, 9 runs (spin-polarised): from 84 s (17 atoms, 704 k-points) to 9.7 min (85 atoms, 25 k-points, cell with vacuum) on 16 vCPUs, summing to 32 min.", "Together these used 14 vCPU-hours.", "These runs were for 5 cuts of its faces together."]}}